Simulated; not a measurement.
{"formula": "Ag5Sn2Te7", "space_group": "C2", "property": "relaxed structure and formation energy", "method": {"name": "r²SCAN+rVV10", "program": "dft"}, "notes": ["A learned potential took the relaxation's first steps, and DFT finished it. No distortion of lower symmetry was looked for, except any that an order of spins or orbitals brings, so the crystal may be unstable against one.", "The values with spin–orbit coupling rest on a further run, with no atom moved. All the others leave it out.", "The hull is built from a list of measured and predicted phases of these elements, in the same method. Most of those were relaxed by a learned potential and then loosely by DFT, which in a few left the potential's cell as it was.", "In our tests the cohesive energies of 22 transition metals missed by 0.4 eV per atom on average, and a compound carries its elements' errors in proportion.", "The states at the Fermi level are averaged over about 0.1 eV.", "A label such as Ag1 counts that element's sites, in the structure's order.", "The formation energy is relative to fcc Ag, grey Sn and trigonal Te.", "Our list of phases has no other structure of this formula, so none was compared."], "structure": {"cell": {"a": 14.2, "b": 6.446, "c": 10.03, "beta": 98.82}, "sites": [["Ag", "2a", 0, 0, 0], ["Ag", "4c", 0.1424, 0.0213, 0.4331], ["Ag", "4c", 0.2098, 0.513, 0.1415], ["Sn", "4c", 0.074, 0.498, 0.7203], ["Te", "2b", 0, 0.7613, 0.5], ["Te", "4c", 0.0724, 0.2554, 0.2124], ["Te", "4c", 0.1459, 0.7662, 0.9269], ["Te", "4c", 0.2204, 0.2649, 0.6444]], "relaxed_in": "r²SCAN+rVV10", "before_relaxation": {"source": "a guess, made by putting other elements into another crystal's structure, and relaxing or resizing it with learned potentials", "space_group": "C2", "cell": {"a": 14.373, "b": 6.439, "c": 10.154, "beta": 98.18}, "sites": [["Ag", "2a", 0, 0, 0], ["Ag", "4c", 0.143, 0.0173, 0.433], ["Ag", "4c", 0.2107, 0.5109, 0.1403], ["Sn", "4c", 0.0735, 0.4943, 0.7194], ["Te", "2b", 0, 0.756, 0.5], ["Te", "4c", 0.0722, 0.2529, 0.2139], ["Te", "4c", 0.1448, 0.76, 0.9247], ["Te", "4c", 0.219, 0.2599, 0.6449]]}}, "values": {"formation_energy_eV_per_atom": -0.107, "energy_above_hull_meV_per_atom": 38, "cohesive_energy_eV_per_atom": 2.99, "band_gap_eV": 0.0, "states_at_fermi_level_per_eV_per_atom": 0.37, "unenhanced_sommerfeld_coefficient_mJ_per_K2_per_mol_of_atoms": 0.87, "density_g_per_cm3": 6.11, "volume_Å3_per_atom": 32.4, "magnetic_order": "none", "formation_energy_with_spin_orbit_eV_per_atom": -0.106, "band_gap_with_spin_orbit_eV": 0.0, "states_at_fermi_level_with_spin_orbit_per_eV_per_atom": 0.33, "dimensions_of_bonding": 3, "is_polar": true, "nearest_neighbours_Å": {"Ag–Te": 2.73, "Sn–Te": 2.76}, "neighbours": {"Ag1, Ag2 and Ag3": "4 Te at 2.73 to 2.79 Å [AgTe₄ tetrahedron, angles 106 to 114°]", "Sn": "4 Te (1 at 2.76, 2 at 2.77 and 1 at 2.86 Å) [SnTe₄ tetrahedron, angles 105 to 113°]", "Te1": "2 Ag at 2.79 Å and 2 Sn at 2.86 Å", "Te2, Te3 and Te4": "3 Ag at 2.73 to 2.76 Å and 1 Sn at 2.76 to 2.77 Å"}, "lowest_mixture_of_other_formulas": [{"formula": "AgSnTe2", "space_group": "R-3m", "share_of_atoms": 0.571, "formation_energy_eV_per_atom": -0.208, "structure_is_by_analogy": true}, {"formula": "Ag2Te", "space_group": "P2_1/c", "share_of_atoms": 0.321, "formation_energy_eV_per_atom": -0.081, "structure_is_from": "the Materials Project"}, {"formula": "Te", "share_of_atoms": 0.107}], "energy_above_that_mixture_meV_per_atom": 38}, "notes_on_the_results": {"notes": ["Through their 4 Te, Ag1 and Ag3 each share corners with 8 Ag (Ag–Te–Ag 107 to 113°) and 4 Sn. Through its 4 Te, Ag2 shares corners with 7 Ag (Ag–Te–Ag 106 to 113°) and 5 Sn. Through its 4 Te, Sn shares corners with 11 Ag and 1 Sn (Sn–Te–Sn 107°).", "The relaxed crystal is itself among the listed phases, one built by analogy with a form of Cu₅Sn₂Te₇.", "No lower state came from starting with parallel spins."], "on_the_method": {"known_error": "On compounds with a large volume per atom in our tests, it missed measured formation enthalpies by 0.06 eV per atom and volumes by 1.7% on average. Its competing phases and elements may have used any of our builds. Put on one zero, their energies agreed within 0.13 meV per atom in nine of ten, but about one magnetic run in fifty ended in another state."}}, "run_times": {"relaxation_and_ground_state": ["The learned potential PET-MAD, first guess at the structure, which DFT may not use (14 atoms): 12 s on 4 vCPUs (Intel Xeon).", "r²SCAN+rVV10 single point (14 atoms, 24 k-points, spin-polarised): 39 s on 4 vCPUs (AMD EPYC).", "r²SCAN+rVV10 single point, 4 runs (14 atoms): from 9 s (72 k-points, light settings) to 25 s (72 k-points, spin-polarised, light settings) on 16 vCPUs (AMD EPYC), summing to 74 s.", "r²SCAN+rVV10 relaxation (14 atoms, 100 k-points, 6 steps): 19 s on 16 vCPUs (AMD EPYC).", "r²SCAN+rVV10 single point with band energies (14 atoms, 108 k-points, bands at 154 k-points): 57 s on 16 vCPUs (AMD EPYC).", "r²SCAN+rVV10 single point with density of states (14 atoms, 50 k-points, 400-point k-mesh for the density of states): 33 s on 16 vCPUs (AMD EPYC).", "r²SCAN+rVV10+SOC single point with density of states (14 atoms, 50 k-points, 400-point k-mesh for the density of states): 1.9 min on 16 vCPUs (Intel Xeon).", "Together these used 83 vCPU-minutes."]}}